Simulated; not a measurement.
{"formula": "EuF2", "space_group": "Fm-3m", "property": "the elastic constants, and the bulk, shear and Young's moduli, in a hybrid", "method": {"name": "small strains in a hybrid, starting from the crystal as relaxed in B3LYP", "program": "dft", "run_in": "B3LYP", "as_run": ["The DFT code strained the relaxed crystal in B3LYP. Its stresses aren't corrected for its coarse k-mesh, since r²SCAN may not hold this insulator's state."], "in_general": "The crystal is strained slightly along each independent direction, in the hybrid that relaxed it and its own magnetic order. Each cell's atoms are relaxed on a coarse k-mesh, and r²SCAN's change of stress on a fine one corrects for that, except in a magnetic or correlated insulator, or where a strain nearly closes r²SCAN's gap. The moduli are Hill's means at 0 K. The DFT code relaxes the crystal and each strained cell's atoms, and gives the stresses. Our own scripts combine them and fit the constants."}, "caution": "Some of these results are doubtful; see the notes after them.", "structure": {"cell": {"a": 5.899}, "sites": [["Eu", "4a", 0, 0, 0], ["F", "8c", 0.25, 0.25, 0.25]], "relaxed_in": "B3LYP", "starting_structure": "a measured one from the Crystallography Open Database"}, "values": {"bulk_modulus_in_GPa": 68, "shear_modulus_in_GPa": 32, "Young's_modulus_in_GPa": 82}, "notes_on_the_results": {"notes": ["The DFT code strained the relaxed crystal in B3LYP. Its stresses aren't corrected for its coarse k-mesh, since r²SCAN may not hold this insulator's state.", "Elastic constants in GPa (atoms relaxed under strains of about 1%, averaged over magnetic domains): C₁₁ = 117, C₁₂ = 44.1, C₄₄ = 28.8.", "A polycrystal, by Hill's mean: bulk modulus 68.3 GPa, shear modulus 31.6 GPa, Young's modulus 82.0 GPa, Poisson's ratio 0.30."]}, "run_times": {"this_calculation": ["B3LYP relaxation in a fixed cell for the elastic constants, 5 runs (6 atoms, 72 k-points, spin-polarised): from 23 s (1 step) to 5.0 min (4 steps) on 16 vCPUs (AMD EPYC), summing to 10 min."]}}